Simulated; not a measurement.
{"formula": "HfZrRu2", "space_group": "Fm-3m", "property": "orbital make-up of the electronic states", "method": {"name": "r²SCAN, with Löwdin's projections of the states", "program": "our DFT code", "known_error": "In our tests on 61 crystals, our DFT code and VASP agreed within 0.05 eV on a centre and 1 point on a share nine times in ten, but another choice of orbitals often changes a share by 10 to 60% of itself, and typically moves a centre by 0.1 eV, or by 0.3 for an early metal's d and 0.7 for a metal's p."}, "notes": ["Our DFT code projects the states on free atoms' orbitals, made orthogonal by Löwdin's method, and our own script averages over energy, so counts and shares are approximate.", "A shell's centre is the mean energy of the middle 80% of its filled states, over all its element's atoms, and its marks are the means around their 10% and 90% points. Its count includes its share of the bonds, so a formally empty shell has one too.", "Energies are from the Fermi level, and states are counted down to −12 eV, or −17 for Hf 5d and Zr 4d. A shell may have gaps between its marks, so its centre is a mean and needn't be a level. Weight in a distant band can pull a mark far out, and the centre too.", "Densities of states are of both spins, and are converged to about 5%, except beside narrow peaks and in dips. Those at the Fermi level are averaged over about 0.1 eV, so beside a steep edge they take in its tail.", "The rest of the states lies in shells that aren't named, such as most elements' outer s, or in no orbital, as between the atoms. Most metals' empty p shells aren't projected on, so their neighbours' counts and shares take in part of that weight.", "These states are calculated without spin–orbit coupling, which would split Hf 5d."], "values": {"filled_shells": {"Hf 5d": {"electrons_per_atom": 2.8, "centre_eV": -3.03, "lower_mark_eV": -4.6, "upper_mark_eV": -1.2}, "Zr 4d": {"electrons_per_atom": 2.9, "centre_eV": -3.06, "lower_mark_eV": -4.7, "upper_mark_eV": -1.2}, "Ru 4d": {"electrons_per_atom": 7.4, "centre_eV": -2.88, "lower_mark_eV": -4.4, "upper_mark_eV": -1.6}}, "states_at_the_fermi_level_per_eV_per_atom": 0.19, "mean_states_per_eV_per_atom_in_ranges_from_the_fermi_level": {"−1.5 to 0 eV": 0.42, "−0.3 to 0 eV": 0.2, "0 to 0.3 eV": 0.24, "0 to 1.5 eV": 0.87}, "shares_at_the_fermi_level_percent": {"Ru 4d": 39, "Zr 4d": 22, "Hf 5d": 18, "the rest": 21}, "states_at_the_fermi_level_per_eV_per_atom_of_its_element": {"Hf 5d": 0.14, "Zr 4d": 0.16, "Ru 4d": 0.15}}, "structure": {"cell": {"a": 6.49}, "sites": [["Hf", "4a", 0, 0, 0], ["Zr", "4b", 0.5, 0.5, 0.5], ["Ru", "8c", 0.25, 0.25, 0.25]], "relaxed_in": "r²SCAN", "starting_structure": "a calculated one from the Materials Project"}, "ground_state": {"method": "r²SCAN", "program": "our DFT code", "energy_above_hull_meV_per_atom": 1, "magnetic_order": "none"}, "notes_on_the_results": {"notes": ["Within 1.5 eV of the Fermi level the density of states, per eV and atom and averaged over about 0.1 eV, is highest (1.36) at +1.10 eV. Within 1.5 eV of the Fermi level it is lowest (0.14) at +0.05 eV."]}, "run_times": {"this_property": ["Our DFT code, r²SCAN single point with density of states (4 atoms, 10×10×10 k-mesh, 18×18×18 k-mesh for the density of states): 14 s on 4 vCPUs (AMD EPYC)."]}}